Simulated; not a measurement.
{"formula": "Ga2S3", "space_group": "Cc", "property": "point defect", "of": {"defect": "Ho on Ga's site", "site": ["Ga", "4a", 0, 0.0663, 0]}, "method": {"name": "r²SCAN supercell at one k-point, searched from several starting structures in PBEsol, corrected for its size, and set against HSE06's band edges, with the 4f electrons of Ho held in the core, as many as Ho³⁺ has", "program": "VASP 6.6.1, with our DFT code for the band edges and the permittivity, and pydefect 0.10.1 for the correction", "known_error": "This sort of defect wasn't checked systematically, but donors' levels deeper than 0.1 eV were 0.4 eV from measured ones on average, and anion vacancies' 0.6 eV; any level at which the 4f shell of Ho gains or loses an electron is missing, and so is any charge that needs one; formation energies were 0.5 eV off for Schottky and Frenkel pairs, nearly all in halides, and a like calculation of neutral oxygen vacancies was 0.8 eV off."}, "notes": ["An electron that might trap itself beside it wasn't sought. Only the nearest neighbours are listed, so longer bonds may be left out.", "The remaining notes are on the crystal's structure and ground state.", "The gap in r²SCAN is typically 20 to 30% too narrow, by our tests."], "caution": "Some of these results are doubtful; see the notes after them.", "structure": {"cell": {"a": 11.254, "b": 6.459, "c": 7.059, "beta": 121.07}, "sites": [["Ga", "4a", 0, 0.0663, 0], ["Ga", "4a", 0.159, 0.4024, 0.4902], ["S", "4a", 0.0304, 0.4128, 0.1076], ["S", "4a", 0.202, 0.0894, 0.6343], ["S", "4a", 0.3631, 0.4129, 0.117]], "relaxed_in": "r²SCAN", "starting_structure": "a measured one from the Crystallography Open Database"}, "values": {"stable_charges": null, "transition_levels": null, "formation_energy_with_fermi_level_at_valence_band_top_eV": null, "formation_energy_with_fermi_level_in_mid_gap_eV": null}, "ground_state": {"method": "r²SCAN", "program": "our DFT code", "energy_above_hull_meV_per_atom": 0, "magnetic_order": "none"}, "notes_on_the_results": {"notes": ["Charges from +2 to −4 were calculated, in a supercell of 50 atoms whose images lie 9.7 Å apart. There, at one mean-value k-point, away from Γ, VASP relaxed 26 defect structures with PBEsol, and then, with r²SCAN, the best at each charge that the defect held. A relaxation stops, often at its first step in the second functional, once it is predicted to gain under 4 meV more in the first or 8 meV in the second, and that gain is counted. One that runs out of steps may have up to 50 meV left. The size correction (after Kumagai and Oba) uses a static permittivity of 7.8 to 11.7 by axis. Of two sites it is on the one that is lowest at a charge of 0, by 0.43 eV in PBEsol. Its other charges were started only there, and on another site its levels may differ.", "The band edges are HSE06's, by our DFT code, 2.9 eV apart. Aligned by the mean electrostatic potential, HSE06's valence-band top lies 0.42 eV below r²SCAN's, and its conduction-band bottom 0.20 eV above r²SCAN's, whose gap is 2.33 eV with the supercell's settings. Unless it is said below, a deep level stays put while those edges move, so its depth changes by that edge's shift.", "The defect's levels aren't settled, since at a charge of +1 and −4 the whole cell rearranged. Started from the same rearrangement, the perfect supercell gains nothing that matters in PBEsol, so the rearrangement is the defect's own, and reaches too far for this cell.", "The study goes on without counting those runs of the defect, so none of the numbers below is settled. As the Fermi level rises through the gap, the defect's charge goes from +1 to 0, then −2. (+1/0) lies 0.27 eV above the valence-band top and 2.67 eV below the conduction-band bottom: its hole traps itself on a pair of S that were 3.61 Å apart. That comes from the closed shell's own orbital, counted from the band edge, which avoids the self-interaction that spreads such a carrier. This level moves with that edge, so HSE06's shift is no part of its depth. This study doesn't try the perfect crystal, which may trap a hole as deeply by itself. (0/−2) lies 2.86 eV above the valence-band top and 0.08 eV below the conduction-band bottom. It takes more than one electron at once (negative U), and there the charge −1 lies 0.22 eV higher.", "At a charge of 0, it has 5 S at 2.51 to 2.87 Å, where Ga had 4 S at 2.20 to 2.33 Å, and lies 0.4 Å off the site. At a charge of −2, it has 5 S at 2.56 to 2.90 Å and 1 Ga at 2.85 Å, where Ga had 4 S at 2.20 to 2.33 Å, and lies 0.5 Å off the site, and one Ga atom has moved 1.6 Å towards the defect's site. At a charge of +1 the defect has the trapped hole. It is shared by two S, which close from 3.61 to 3.08 Å and hold 41% and 37% of its orbital.", "Formation energy, not settled: 1.15 eV with the Fermi level in mid-gap (0.88 eV at the valence-band top and 0.99 eV at the conduction-band bottom), under the conditions of growth that favour the defect most, with chemical potentials, counted from the elements at 0 K, of −4.61 eV for Ho and −0.60 eV for Ga, in equilibrium with solid Ho₃GaS₆ from the Materials Project.", "At a charge of −2 the defect can capture a hole from the valence-band top, which frees 2.64 eV. Its luminescence isn't settled, since its levels aren't, so these numbers are only for information. The atoms then rearrange, by 15.0 amu^½ Å in mass-weighted distance, and give 0.80 eV to phonons, so the emission peaks at 1.84 eV. Of that relaxation, 0.13 eV is the correction for the cell's size, mostly for the ions' polarisation beyond it. The motion and its forces are only those within the cell. An atom moves by 1.5 Å or more, so that distance is too long if a like site lies nearer. By the forces that set off that motion, the phonons' mean energy is 23 meV, and so the Huang–Rhys factor is 34. That makes the band 0.32 eV wide at half its height in the cold, and 0.49 eV at 300 K. The two states' parabolas cross 1.1 eV up, which is the classical barrier to capture without light. Any error in HSE06's gap passes into these energies. This capture is at the level (−1/−2), 2.64 eV above the valence-band top and 0.31 eV below the conduction-band bottom. That isn't among the levels above, since the state at a charge of −1 misses being stable by 0.22 eV where it comes nearest. In that state, with one unpaired electron and 40% of the atoms' spin on one Ga, it has 5 S at 2.53 to 2.80 Å, where Ga had 4 S at 2.20 to 2.33 Å, and lies 0.5 Å off the site.", "At a charge of +1 and −4 at least one starting structure didn't settle, or rearranged the whole cell, and is left out. The 4f electrons of Ho are held in the core, so any band edge, level or trapping that they would bring is left out. That near the conduction-band bottom, and at so high a charge, (0/−2) may not lie in the gap at all, given the error of the correction for the cell's size.", "These further numbers aren't settled. States at a charge of +1 and −4 aren't counted, since the whole cell rearranged. If they are counted, then by r²SCAN's own states, at +2, +1, 0, −1, −2, −3 and −4, without the trapped one, the uncounted state at a charge of +1 misses being stable by 2.39 eV, and the uncounted state at a charge of −4 misses being stable by 1.07 eV."]}, "run_times": {"this_property": ["Our DFT code, r²SCAN single point (10 atoms, 48 k-points): 10 s on 4 vCPUs (AMD EPYC).", "Our DFT code, HSE06 single point with band energies (10 atoms, 48 k-points, bands at 3 k-points): 65 s on 16 vCPUs (AMD EPYC).", "Our DFT code, r²SCAN single point with band energies (10 atoms, 100 k-points, bands at 4 k-points): 10 s on 4 vCPUs (AMD EPYC).", "Our DFT code, r²SCAN DFPT Γ-point phonons, permittivity and Born charges with their ground state (10 atoms, 72 k-points, further k-points of its own for the field's response): 42 s on 16 vCPUs (AMD EPYC).", "pydefect, finite-size charge corrections, 36 runs: 2 to 5 s each on 4 vCPUs (AMD EPYC), summing to 96 s.", "Its runs, timed or not, include those on the perfect crystal, and any on an element, but not those behind its hull of competing phases."]}}